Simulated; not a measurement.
{"formula": "Zn2Mo3O8", "space_group": "P6_3mc", "property": "the gap and the moments in a hybrid functional", "method": {"name": "a hybrid functional, starting from the crystal as relaxed in r²SCAN+U (U = 2.7 eV on Mo)", "program": "dft", "settings": {"hybrid": "PBE0"}, "run_in": "PBE0", "as_run": ["The DFT code calculated the crystal as relaxed in r²SCAN+U, with no atom moved, in PBE0, which has 25% exact exchange at every range, with the rest of exchange and correlation from PBE."], "in_general": "Bands and any moments are made self-consistent in the hybrid from the ground state's magnetic order, with atoms held and without spin–orbit coupling. The less a crystal screens, the more exact exchange it needs. In our tests against 125 nonmagnetic solids' measured gaps, HSE06 was mostly nearer where PBE0 gave under 5 eV, which averaged 0.5 too wide. PBE0 was nearer above. Beyond 6.5 eV both fell short. The DFT code gives the levels and the moments, and our own scripts find the band edges among them."}, "values": {"band_gap_by_PBE0_in_eV": 3.68}, "structure": {"cell": {"a": 5.773, "c": 9.91}, "sites": [["Zn", "2b", "1/3", "2/3", 0], ["Zn", "2b", "1/3", "2/3", 0.4318], ["Mo", "6c", 0.1454, 0.8546, 0.6982], ["O", "2a", 0, 0, 0.0554], ["O", "2b", "1/3", "2/3", 0.8039], ["O", "6c", 0.1669, 0.8331, 0.3146], ["O", "6c", 0.4882, 0.5118, 0.5831]], "relaxed_in": "r²SCAN+U (U = 2.7 eV on Mo)", "starting_structure": "a measured one from the Crystallography Open Database"}, "notes_on_the_results": {"notes": ["The DFT code calculated the crystal as relaxed in r²SCAN+U, with no atom moved, in PBE0, which has 25% exact exchange at every range, with the rest of exchange and correlation from PBE.", "Band gap (PBE0): 3.68 eV, direct, at M. The valence bands are as high at a point near k = (0.45, 0.09, 0), to within 0.01 eV. r²SCAN+U's own gap is 2.40 eV, and direct. Here k is in the reciprocal axes of the conventional cell."]}, "run_times": {"this_calculation": ["PBE0 single point with band energies (26 atoms, 48 k-points, bands at 5 k-points): 59 s on 16 vCPUs (AMD EPYC)."]}}